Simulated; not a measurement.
{"reaction": "NF2Cl → NF2 + Cl", "what": "Loss of Cl from chlorodifluoroamine as a radical, in the gas", "about": "Each species is calculated as one uncharged molecule in vacuum, in its lowest form found, whatever its form in a real solid, liquid or vapour. Molecules are chosen to fill series, and some have never been made.", "series": ["Loss of Cl from MF2Cl as a radical, in the gas", "Loss of Cl from NClZ2 as a radical, in the gas", "Loss of Cl from NClₙF₃₋ₙ as a radical, in the gas"], "method": {"program": "The DFT code, in Gaussian basis sets, with all electrons and scalar relativity (X2C).", "structures": "Shapes, conformers and spins were searched with the learned potential OrbMol-v2. The lowest few of each spin were then relaxed in PBE0-D3(BJ), which also gave the harmonic vibrations. That used x2c-TZVPPall on C and H, and the energies' basis on other atoms.", "energies": "Single points on those structures, each with a search for lower electronic states, in x2c-TZVPPall (quadruple zeta from K on) with added diffuse functions, and with no counterpoise correction. Open shells are unrestricted, and so is a singlet where that lowers it. Each species has the spin that is lowest in ωB97M-V, which is the main method. ωB97M(2) is a double hybrid.", "CCSD(T)": "On restricted Hartree–Fock orbitals, in x2c-TZVPPall, plus MP2's change on going to x2c-QZVPPall with added diffuse functions. Hf to Hg instead have cc-pwCVTZ-PP and cc-pwCVQZ-PP, with core potentials. The valence is correlated, with any shells just under it, and the rest is frozen. It isn't extrapolated to a complete basis.", "thermal_terms": "An ideal gas at 1 bar, of rigid rotors with PBE0-D3(BJ)'s unscaled harmonic vibrations. The entropy of modes under about 100 cm⁻¹ is damped by Grimme's formula. Only one conformer counts, so entropies and free energies of floppy molecules are rough. All the methods share these terms, and the spin–orbit shift.", "charges_and_bond_orders": "Intrinsic charges and spin populations come from the DFT code's own form of intrinsic atomic orbitals, and bond orders are Wiberg–Mayer indices in similar orbitals.", "spin_orbit_coupling": "Only degenerate radicals' first-order lowering is counted, from their PBE0 orbitals, or for a free atom from the DFT code's built-in PBE atom."}, "check_against_measurements": "This reaction counts as unchecked, as the check had too few cases like it. On 36 measured main-group bond enthalpies (nearly all to H, halogens or alkyls, and none of them to Ga or In), ωB97M-V is off by a mean of 10 kJ/mol (3.1%), and passes the marks that were set beforehand.", "check_of_the_search": "Of 139 random reactions that were searched again, with 2.5 times the effort and other random starts, 0 of 263 species and 2 of 32 saddles came out over 4 kJ/mol lower. The largest fall in a barrier was 41 kJ/mol (13%). The reaction enthalpies moved by a mean of 0.1 kJ/mol (0.04%). That leaves out 1 whose repeat hadn't ended.", "products_less_reactants": {"enthalpy_at_298_K_kJ_per_mol": {"ωB97M-V": 149.5, "PBE0-D3(BJ)": 141.2, "r²SCAN-D4": 144.3, "ωB97M(2)": 144.2, "CCSD(T)": 144.1}, "agreement": "The 5 values agree on its sign. They span 8 kJ/mol, or 6% of ωB97M-V's.", "its_parts_kJ_per_mol": {"ωB97M-V electronic energy": 156.4, "spin–orbit shift": -3.7, "PBE0-D3(BJ) zero-point energy": -7.5, "heating to 298 K": 4.2}, "PBE0-D3(BJ)_entropy_at_298_K_J_per_mol_K": 133, "ωB97M-V_Gibbs_energy_at_1_bar_kJ_per_mol": {"298 K": 110, "500 K": 83, "700 K": 56}, "D3(BJ)_dispersion's_part_of_PBE0's_value_kJ_per_mol": 2.8}, "the_broken_bond_in_PBE0-D3(BJ)": {"ligand": "Cl", "distances_Å": {"N–Cl": 1.753}, "bond_order": 1.0, "relaxed_force_constant_N_per_m": 230, "ligand's_intrinsic_charge_e": 0.09, "ligand's_Bader_charge_e": 0.09, "electronic_energy_to_part_the_unrelaxed_fragments_kJ_per_mol": 152, "their_relaxation_afterwards_kJ_per_mol": {"the rest": -4, "the ligand": 0}}, "ceilings_on_the_rate": {"method": "A rough ceiling, as no path was searched: the equilibrium constant, times the rate at which the two products would rejoin if every collision of hard spheres 5 Å across did so, and at most kT/h. A barrier to rejoining, a change of spin or the need to line up makes the real rate lower, perhaps by powers of ten. It's the forward rate alone, in the high-pressure limit, so a small molecule at a reactor's pressure can be far slower, and a surface far faster. The rates aren't checked against measurements, and an error of 10 kJ/mol changes one 8-fold at 300 °C. The methods share their entropies, whose error can be tenfold too, and isn't in the spread.", "200 °C": {"log10_of_the_rate_per_s": {"ωB97M-V": 0.4, "PBE0-D3(BJ)": 1.3, "r²SCAN-D4": 0.9, "ωB97M(2)": 0.9, "CCSD(T)": 1.0}, "spread_across_methods_in_powers_of_ten": 0.9, "in_ωB97M-V": {"set_by": "the products' parting", "ΔH_kJ_per_mol": 150, "log10_of_the_prefactor_of_exp(−ΔH/RT)_per_s": 16.9}}, "300 °C": {"log10_of_the_rate_per_s": {"ωB97M-V": 3.2, "PBE0-D3(BJ)": 4.0, "r²SCAN-D4": 3.7, "ωB97M(2)": 3.7, "CCSD(T)": 3.7}, "spread_across_methods_in_powers_of_ten": 0.8, "in_ωB97M-V": {"set_by": "the products' parting", "ΔH_kJ_per_mol": 150, "log10_of_the_prefactor_of_exp(−ΔH/RT)_per_s": 16.9}}, "400 °C": {"log10_of_the_rate_per_s": {"ωB97M-V": 5.2, "PBE0-D3(BJ)": 5.8, "r²SCAN-D4": 5.6, "ωB97M(2)": 5.6, "CCSD(T)": 5.6}, "spread_across_methods_in_powers_of_ten": 0.6, "in_ωB97M-V": {"set_by": "the products' parting", "ΔH_kJ_per_mol": 150, "log10_of_the_prefactor_of_exp(−ΔH/RT)_per_s": 16.8}}}, "species": [{"species": "NF2Cl", "name": "chlorodifluoroamine", "formula": "ClF2N", "spin": "singlet", "starts_relaxed": {"by the learned potential": 16, "by DFT, until clearly higher": 3}, "in_PBE0-D3(BJ)": {"bonds_to_the_centre": [{"ligand": "F", "count": 2, "distances_Å": {"N–F": 1.37}, "bond_order": 0.95, "relaxed_force_constant_N_per_m": 404, "ligand's_intrinsic_charge_e": -0.19}, {"ligand": "Cl", "count": 1, "distances_Å": {"N–Cl": 1.753}, "bond_order": 1.0, "relaxed_force_constant_N_per_m": 230, "ligand's_intrinsic_charge_e": 0.09}], "angles_degrees": {"Cl–N–F": [105], "F–N–F": [102]}, "centre's_charge_e": {"intrinsic": 0.29, "Bader": 0.52}, "dipole_moment_D": 0.65, "highest_filled_level_eV": -9.29, "orbital_gap_eV": 7.13, "zero_point_energy_kJ_per_mol": 23.8, "entropy_at_298_K_J_per_mol_K": 282, "strongest_harmonic_infrared_bands_[cm⁻¹,km/mol]": [[390, 5], [725, 97], [908, 171], [996, 132]], "atoms_Å": "N 0.000 0.000 0.000; F 1.306 0.240 -0.338; F -0.555 -0.298 -1.217; Cl -0.650 1.574 0.414"}}, {"species": "NF2", "name": "nitrogen difluoride", "formula": "F2N", "spin": "doublet", "⟨S²⟩_in_ωB97M-V": 0.753, "starts_relaxed": {"by the learned potential": 8, "by DFT, until clearly higher": 3}, "in_PBE0-D3(BJ)": {"bonds_to_the_centre": [{"ligand": "F", "count": 2, "distances_Å": {"N–F": 1.338}, "bond_order": 1.09, "relaxed_force_constant_N_per_m": 509, "ligand's_intrinsic_charge_e": -0.16}], "angles_degrees": {"F–N–F": [104]}, "centre's_charge_e": {"intrinsic": 0.33, "Bader": 0.63}, "centre's_intrinsic_spin_population": 0.83, "dipole_moment_D": 0.05, "highest_filled_level_eV": -8.79, "orbital_gap_eV": 5.83, "zero_point_energy_kJ_per_mol": 16.3, "entropy_at_298_K_J_per_mol_K": 249, "strongest_harmonic_infrared_bands_[cm⁻¹,km/mol]": [[597, 1], [993, 278], [1142, 64]], "atoms_Å": "N 0.000 0.000 0.000; F -0.205 0.312 1.284; F 1.037 -0.843 0.044"}}, {"species": "Cl", "name": "chlorine atom", "formula": "Cl", "smiles": "[Cl]", "spin": "doublet", "⟨S²⟩_in_ωB97M-V": 0.752}], "run_times": ["search over shapes, conformers and spins, with the learned potential OrbMol-v2, 2 runs (3 to 4 atoms): 11 to 17 s each on 4 vCPUs (AMD EPYC, Intel Xeon).", "PBE0-D3(BJ) relaxations and vibrations, in the DFT code, 3 runs (1 to 4 atoms): 5 to 56 s each on 4 vCPUs (AMD EPYC, Intel Xeon).", "single points in four functionals, with PBE0's charges and bond orders, in the DFT code, 3 runs (1 to 4 atoms): 7 to 27 s each on 4 vCPUs (AMD EPYC, Intel Xeon).", "CCSD(T) in a triple-zeta basis, and MP2 in a quadruple-zeta one, in the DFT code, 3 runs (1 to 4 atoms): 4 to 16 s each on 4 vCPUs (AMD EPYC).", "PBE0-D3(BJ) single points of the two unrelaxed fragments, in the DFT code (3 atoms): 6 s on 4 vCPUs (AMD EPYC)."]}